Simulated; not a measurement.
{"series": "SiICH3*, on the clean faces of conductors", "what_changes": "the face", "about": "These values are gathered from the members' own records, and the series may have further members that aren't given here. A pair of members is compared in the methods that have both. The methods disagree on it if two put it in opposite orders, each by more than any stated margin, and it's otherwise too close to tell if one is within that margin. Signs are counted likewise. A percentage is null where the mean size is within the margin. Agreement between methods doesn't show that they're right.", "quantities": [{"quantity": "the energy of CH4(g) + SiH4(g) + HI(g) → SiICH3* + 3 H2(g), in eV", "methods_and_checks": ["Plane-wave PAW DFT. rev-vdW-DF2 made the structures and vibrations, from starts that learned potentials proposed, and r²SCAN+rVV10, optB88-vdW and RPBE are single points on those structures. optB88-vdW is close kin to rev-vdW-DF2, so their agreement shows little, and RPBE has no dispersion, so it binds large fragments too weakly. A star marks what is adsorbed. Each fragment is alone in its cell on a clean face, where a film that grows is crowded and rough. Energies are electronic, with no zero-point energy unless they say so. Against 9 binding energies of H, O and small molecules on Ru, Rh and Ir, derived from measurements, the mean absolute error was 0.33 eV (29% of the mean size) in rev-vdW-DF2, 0.49 (43%) in r²SCAN+rVV10, 0.33 (29%) in optB88-vdW and 0.29 (25%) in RPBE. In rev-vdW-DF2, all of them were too strong. RPBE's error is mostly that of NH₃ and two alkanes, which it binds too weakly or not at all. In rev-vdW-DF2, 7 differences between them of over 0.2 eV (0.61 on average) were 25% off, and 100% had the right sign. So rev-vdW-DF2 missed our pass mark (0.2 eV and 25%, with differences under 50% off and 85% right in sign). Trends between faces are barely tested. No measured case had a halogen, a precursor or a large ligand, or was on Mo or a compound."], "members": [{"member": "C49-TiSi₂(021)", "note": "In DFT 1 of its 5 starts didn't stay whole, and the lowest of those became SiCH3* + I*, so this minimum may be a high and short-lived one, whose energy is no guide to how strongly the face binds it.", "rev-vdW-DF2": -1.4, "r²SCAN+rVV10": -1.48, "optB88-vdW": -1.37, "RPBE": -0.56}, {"member": "C54-TiSi₂(111)", "rev-vdW-DF2": -1.21, "r²SCAN+rVV10": -1.17, "optB88-vdW": -1.17, "RPBE": -0.35}, {"member": "C54-TiSi₂(131)", "rev-vdW-DF2": -1.95, "r²SCAN+rVV10": -1.92, "optB88-vdW": -1.96, "RPBE": -0.96}, {"member": "Cu(111)", "note": "In DFT 3 of its 4 starts didn't stay whole, and the lowest of those became SiCH3* + I*, so this minimum may be a high and short-lived one, whose energy is no guide to how strongly the face binds it.", "rev-vdW-DF2": 0.72, "r²SCAN+rVV10": 0.82, "optB88-vdW": 0.65, "RPBE": 1.64}, {"member": "HfSi(210)", "rev-vdW-DF2": -1.77, "r²SCAN+rVV10": -1.75, "optB88-vdW": -1.75, "RPBE": -0.8}, {"member": "Mo₃Si(110)", "rev-vdW-DF2": -1.8, "r²SCAN+rVV10": -1.77, "optB88-vdW": -1.76, "RPBE": -0.87}, {"member": "Mo₅Si₃(110)", "rev-vdW-DF2": -1.75, "r²SCAN+rVV10": -1.75, "optB88-vdW": -1.75, "RPBE": -0.78}, {"member": "NbSi₂(10-12)", "note": "In DFT 2 of its 5 starts didn't stay whole, and the lowest of those became SiCH3* + I*, so this minimum may be a high and short-lived one, whose energy is no guide to how strongly the face binds it.", "rev-vdW-DF2": -1.36, "r²SCAN+rVV10": -1.37, "optB88-vdW": -1.25, "RPBE": -0.37}, {"member": "PtSi(011)", "rev-vdW-DF2": -1.4, "r²SCAN+rVV10": -1.56, "optB88-vdW": -1.35, "RPBE": -0.52}, {"member": "ScSi(010)", "note": "In DFT 2 of its 3 starts didn't stay whole, and the lowest of those became SiCH3* + I*, so this minimum may be a high and short-lived one, whose energy is no guide to how strongly the face binds it.", "rev-vdW-DF2": -0.15, "r²SCAN+rVV10": -0.11, "optB88-vdW": -0.29, "RPBE": 0.63}, {"member": "TaSi₂(10-12)", "note": "In DFT 1 of its 5 starts didn't stay whole, and the lowest of those became SiCH3* + I*, so this minimum may be a high and short-lived one, whose energy is no guide to how strongly the face binds it.", "rev-vdW-DF2": -1.25, "r²SCAN+rVV10": -1.22, "optB88-vdW": -1.21, "RPBE": -0.29}, {"member": "TiSi(210)", "note": "In DFT 1 of its 5 starts didn't stay whole, and the lowest of those became SiCH3* + I*, so this minimum may be a high and short-lived one, whose energy is no guide to how strongly the face binds it.", "rev-vdW-DF2": -1.59, "r²SCAN+rVV10": -1.52, "optB88-vdW": -1.55, "RPBE": -0.6}, {"member": "Ti₅Si₃(0001)", "note": "It has no spin in r²SCAN+rVV10, which would make the slab a stronger magnet. Its energy includes rev-vdW-DF2's change with spin less the clean slab's, of -0.01 eV. It had the program's warning on its electronic state: unconfirmed state.", "rev-vdW-DF2": -2.48, "r²SCAN+rVV10": -2.49, "optB88-vdW": -2.42, "RPBE": -1.31}, {"member": "ZrSi₂(021)", "rev-vdW-DF2": -1.58, "r²SCAN+rVV10": -1.65, "optB88-vdW": -1.53, "RPBE": -0.72}, {"member": "hexagonal MoSi₂(10-11)", "rev-vdW-DF2": -1.72, "r²SCAN+rVV10": -1.76, "optB88-vdW": -1.68, "RPBE": -0.65}, {"member": "tetragonal MoSi₂(110)", "note": "In DFT 1 of its 4 starts didn't stay whole, and the lowest of those became SiCH3* + I*, so this minimum may be a high and short-lived one, whose energy is no guide to how strongly the face binds it.", "rev-vdW-DF2": -1.86, "r²SCAN+rVV10": -1.78, "optB88-vdW": -1.8, "RPBE": -0.79}, {"member": "tetragonal MoSi₂(112)", "rev-vdW-DF2": -1.45, "r²SCAN+rVV10": -1.5, "optB88-vdW": -1.43, "RPBE": -0.52}, {"member": "tetragonal WSi₂(112)", "rev-vdW-DF2": -1.52, "r²SCAN+rVV10": -1.6, "optB88-vdW": -1.49, "RPBE": -0.58}], "agreement": {"margin": 0.05, "all methods but RPBE": {"on_each_member's_sign": {"agree": 18, "disagree": 0}, "on_each_pair's_order": {"agree": 129, "disagree": 2, "too_close_to_tell": 22}}, "all methods": {"on_each_member's_sign": {"agree": 17, "disagree": 1}, "on_each_pair's_order": {"agree": 125, "disagree": 4, "too_close_to_tell": 24}}, "r²SCAN+rVV10 against rev-vdW-DF2": {"on_each_member's_sign": {"agree": 18, "disagree": 0}, "on_each_pair's_order": {"agree": 130, "disagree": 1, "too_close_to_tell": 22}, "mean_difference": -0.00333, "mean_absolute_difference_as_percent_of_the_mean_size": 3.5, "mean_absolute_difference_in_changes_between_members_as_percent_of_their_mean_size": 11.2}, "optB88-vdW against rev-vdW-DF2": {"on_each_member's_sign": {"agree": 18, "disagree": 0}, "on_each_pair's_order": {"agree": 136, "disagree": 0, "too_close_to_tell": 17}, "mean_difference": 0.0228, "mean_absolute_difference_as_percent_of_the_mean_size": 3.2, "mean_absolute_difference_in_changes_between_members_as_percent_of_their_mean_size": 7.8}, "RPBE against rev-vdW-DF2": {"on_each_member's_sign": {"agree": 17, "disagree": 1}, "on_each_pair's_order": {"agree": 132, "disagree": 2, "too_close_to_tell": 19}, "mean_difference": 0.951, "mean_absolute_difference_as_percent_of_the_mean_size": 63.5, "mean_absolute_difference_in_changes_between_members_as_percent_of_their_mean_size": 15.4}}}]}